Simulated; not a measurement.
{"formula": "CsPuCl6", "space_group": "P-31c", "property": "refractive index and optical absorption", "method": {"name": "r²SCAN+rVV10 by independent particles, moved to HSE06's gap, without excitons, local fields, phonons or spin–orbit coupling", "program": "dft", "known_error": "We have no test on magnets, and in our tests on 54 other crystals with direct gaps over 1.2 eV, it missed the refractive index measured below the gap by 3% on average."}, "notes": ["In a magnet one shift for all transitions is crude, and those within an ion's own shell, which colour many such crystals, are missing. With Pu, spin–orbit coupling could lower the edge by anything from almost nothing to about 1.2 eV, and no value from this spectrum is corrected for that. If p, d or f levels of Pu form a band edge, spin–orbit coupling mixes them, which can brighten a weak or forbidden transition, though not one that parity forbids. r²SCAN+rVV10 misplaces the f levels of Pu, so the transitions from or to them are unreliable.", "Spin–orbit coupling, which is left out, splits a partly filled f shell, and may change the gap and this spectrum markedly.", "The onsets share the error of HSE06's gap. We have no test on such magnets, and in our tests on four magnetic dioxides of actinides HSE06 missed the measured gap by 0.3 eV on average.", "The remaining notes are on the crystal's structure and ground state.", "A partly filled 5f shell has several states in r²SCAN, and a calculation can end in one that is up to 0.1 eV per atom above the lowest, with another gap and another ranking of the magnetic orders.", "r²SCAN puts the filled 5f levels of plutonium too high and the empty ones too low, so the real gap may be much wider than r²SCAN's, as it was by 1.5 to 2 eV in our tests of three dioxides.", "r²SCAN+rVV10 can choose the wrong magnetic order, or give one to a crystal that really has none."], "caution": "Some of these results are doubtful; see the notes after them.", "values": {"refractive_index_at_long_wavelengths": 1.86, "electronic_permittivity": 3.45, "refractive_index_at_589_nm": 1.97, "refractive_index_at_589_nm_by_polarisation": {"across c": 1.97, "along c": 1.96}, "birefringence_at_long_wavelengths": 0.017, "birefringence_at_589_nm": 0.023, "abbe_number": null, "onset_of_direct_absorption_at_1_per_μm_eV": 2.62, "onset_above_band_gap_eV": 0.38, "onset_of_direct_absorption_at_10_per_μm_eV": 2.86, "direct_absorption_at_589_nm_per_μm": 0, "efficiency_of_an_ideal_solar_cell_0.5_μm_thick_by_direct_absorption_percent": 8.9}, "structure": {"cell": {"a": 6.956, "c": 12.72}, "sites": [["Cs", "2c", "1/3", "2/3", 0.25], ["Pu", "2b", 0, 0, 0], ["Cl", "12i", 0.1148, 0.3352, 0.6132]], "relaxed_in": "r²SCAN+rVV10", "starting_structure": "a calculated one from the Alexandria database"}, "ground_state": {"method": "r²SCAN+rVV10", "program": "dft", "energy_above_hull_meV_per_atom": 64, "magnetic_order": "antiferromagnetic"}, "notes_on_the_results": {"notes": ["Every transition is moved up by 1.06 eV, which makes the least direct gap 2.28 eV, as in HSE06. The band gap in HSE06 is 2.24 eV, and without phonons nothing is absorbed between the two.", "The transition across r²SCAN+rVV10's least direct gap is forbidden or nearly so: its Kane energy 2|p|²/m is under 0.01 eV. The first transition at that point whose mean Kane energy is 1 eV or more lies 2.09 eV higher.", "Direct absorption that is under 1 per μm, but can still matter in a thick piece, begins at the least direct gap of 2.28 eV.", "The polarisations' onsets lie close together: their spread, from where one reaches 1 per μm to where all do, is 0.02 eV.", "Up to 9 eV, the mean ε₂, smoothed by 0.1 eV, has 6 peaks, of which the lowest in energy and the most prominent are 1.3 at 3.0 eV, 4.3 at 5.1 eV, 3.6 at 7.1 eV and 3.0 at 8.7 eV.", "The mean index rises by 0.1720 from 656 to 486 nm, for an Abbe number of 5.6, which doesn't count, since the crystal absorbs at or near those wavelengths.", "Sunlight (AM1.5G) offers 9.9 mA/cm² above the band gap of 2.24 eV, of which a film 500 nm thick on a mirror, with no reflection at its front, absorbs 5.0. With only the radiative loss of a perfect absorber with that gap, a film's efficiency would be 8.9%.", "The order of its spins splits polarisations that the given structure makes alike, so the spread of the onsets is unsure, and the birefringence may owe something to that order.", "The remaining notes are on the crystal's structure and ground state.", "The ground state's moments on plutonium are the spins alone, without the orbital moments that spin–orbit coupling brings. The real moments on plutonium, and their order, may be quite different, or they may vanish."]}, "run_times": {"this_property": ["HSE06 single point with band energies, with its SCF unconverged, 5 runs (32 atoms, 6 k-points, bands at 7 k-points, spin-polarised): 98 s to 3.7 min each on 32 vCPUs (AMD EPYC), summing to 13 min.", "PBEsol+U single point, 3 runs (32 atoms, 4 k-points, spin-polarised): 50 s to 1.9 min each on 4 vCPUs, summing to 4.1 min.", "PBEsol+U single point (32 atoms, 4 k-points, spin-polarised): 68 s on 16 vCPUs (AMD EPYC).", "PBEsol+U search for the lowest filling of the orbitals (32 atoms, 4 k-points, spin-polarised, light settings): 6.0 min on 4 vCPUs (AMD EPYC).", "HSE06 single point, with its SCF unconverged, 2 runs (32 atoms, 6 k-points, spin-polarised): 1.9 to 3.4 min each on 32 vCPUs.", "HSE06 single point with band energies (32 atoms, 6 k-points, bands at 7 k-points, spin-polarised): 27 min on 32 vCPUs (AMD EPYC).", "r²SCAN+rVV10 single point with independent-particle optics, 2 runs (32 atoms, 45 k-points, spin-polarised): 4.7 min (1 k-point for the optics, 100 empty bands) and 50 min (230 empty bands, k·p interpolation between the k-points) on 16 vCPUs (AMD EPYC).", "Together these used 40 vCPU-hours."]}}